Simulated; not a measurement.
{"formula": "Sr7CaMn3Ti5O24", "space_group": "Cm", "property": "relaxed structure and formation energy", "method": {"name": "r²SCAN+U (U = 1.7 eV on Mn and 1.4 eV on Ti)", "program": "dft", "known_error": "On oxides and halides with a U in our tests, it missed measured formation enthalpies by 0.03 eV per atom and volumes by 1% on average. Its competing phases and elements may have used any of our builds. Put on one zero, their energies agreed within 0.13 meV per atom in nine of ten, but about one magnetic run in fifty ended in another state."}, "notes": ["The hull is built from a list of measured and predicted phases of these elements, in the same method. Most of those were relaxed by a learned potential and then loosely by DFT, which in a few left the potential's cell as it was.", "The energies of the metals with a U, and of O₂, F₂ and Cl₂, each have a shift that is fitted to measured formation enthalpies.", "A label such as Sr1 counts that element's sites, in the structure's order.", "The formation energy is relative to fcc Sr (ferromagnetic in r²SCAN, unlike the real metal; the moments lower that metal by about 8 meV per Sr atom), fcc Ca, Mn's fitted energy, Ti's fitted energy and O₂'s fitted energy.", "Our list of phases has no other structure of this formula, so none was compared.", "The relaxed crystal is itself among the listed phases, one from the Materials Project.", "In our tests on oxides, the gap in r²SCAN with a U missed measured ones by 0.5 eV on average, and was about as often too wide as too narrow.", "r²SCAN+U can choose the wrong magnetic order, or give one to a crystal that really has none."], "values": {"formation_energy_eV_per_atom": -3.104, "energy_above_hull_meV_per_atom": 18, "band_gap_eV": 1.01, "density_g_per_cm3": 5.2, "volume_Å3_per_atom": 11.51, "magnetic_order": "antiferromagnetic", "kind_of_order_is_decided_in_this_method": true, "net_moment_μB_per_formula_unit": 0.0, "dimensions_of_bonding": 3, "is_polar": true, "nearest_neighbours_Å": {"Mn–O": 1.89, "Ti–O": 1.92, "Ca–O": 2.52, "Sr–O": 2.59}, "neighbours": {"Sr1, Sr2, Sr3, Sr4 and Sr5": "12 O at 2.59 to 3.02 Å [SrO₁₂ cuboctahedron]", "Ca": "12 O at 2.52 to 2.94 Å [CaO₁₂ cuboctahedron]", "Mn1 and Mn2": "6 O at 1.89 to 1.95 Å [MnO₆ octahedron]", "Ti1, Ti2, Ti3 and Ti4": "6 O at 1.92 to 1.99 Å [TiO₆ octahedron]", "O1, O11 and O14": "1 Mn at 1.89 to 1.91 Å, 1 Ti at 1.98 to 1.99 Å (Mn–O–Ti 171 to 173°) and 4 Sr at 2.59 to 2.88 Å", "O2, O5 and O13": "1 Mn at 1.89 to 1.90 Å, 1 Ti at 1.95 to 1.96 Å (Mn–O–Ti 170 to 174°), 3 Sr at 2.59 to 2.89 Å and 1 Ca at 2.67 to 2.78 Å", "O3 and O10": "2 Ti at 1.92 to 1.94 Å (166 to 175° apart), 1 Ca at 2.54 to 2.68 Å and 3 Sr at 2.69 to 3.02 Å", "O4, O8 and O9": "2 Ti at 1.92 to 1.96 Å (169 to 175° apart) and 4 Sr at 2.59 to 2.93 Å", "O6": "2 Ti at 1.93 Å (170° apart), 3 Sr (1 at 2.64, 1 at 2.66 and 1 at 2.86 Å) and 1 Ca at 2.94 Å", "O7": "2 Mn at 1.93 and 1.95 Å (175° apart) and 4 Sr (1 at 2.63, 1 at 2.65 and 2 at 2.75 Å)", "O12": "2 Mn at 1.93 Å (172° apart), 1 Ca at 2.52 Å and 3 Sr (1 at 2.64, 1 at 2.76 and 1 at 2.83 Å)"}, "shortest_distances_of_other_pairs_Å": {"Ca–Mn": 3.25, "Sr–Mn": 3.3, "Ca–Ti": 3.32, "Sr–Ti": 3.33, "Sr–Ca": 3.74, "Sr–Sr": 3.79, "Mn–Ti": 3.84, "Ti–Ti": 3.84, "Mn–Mn": 3.85}, "lowest_mixture_of_other_formulas": [{"formula": "Sr3MnTi2O9", "space_group": "P-3m1", "share_of_atoms": 0.875, "formation_energy_eV_per_atom": -3.16, "structure_is_from": "Alexandria"}, {"formula": "Ca2Mn3O8", "space_group": "C2/m", "share_of_atoms": 0.054, "formation_energy_eV_per_atom": -2.432, "structure_is_from": "the Materials Project"}, {"formula": "CaTiO3", "space_group": "Pnma", "share_of_atoms": 0.042, "formation_energy_eV_per_atom": -3.455, "structure_is_from": "the Materials Project"}, {"formula": "Ca2MnO4", "space_group": "I4_1/acd", "share_of_atoms": 0.029, "formation_energy_eV_per_atom": -2.784, "structure_is_from": "the Materials Project"}], "energy_above_that_mixture_meV_per_atom": 18}, "structure": {"cell": {"a": 10.941, "b": 10.918, "c": 7.707, "beta": 90.02}, "sites": [["Sr", "2a", 0, 0, 0], ["Sr", "2a", -0.0009, 0, 0.4917], ["Sr", "2a", 0.4951, 0, 0.4925], ["Sr", "4b", 0.2473, 0.2485, -0.0001], ["Sr", "4b", 0.2464, 0.2488, 0.4918], ["Ca", "2a", 0.4921, 0, 0.0075], ["Mn", "2a", 0.2475, 0, 0.2455], ["Mn", "4b", 0.4969, 0.2492, 0.2454], ["Ti", "2a", 0.2476, 0, 0.7474], ["Ti", "2a", 0.7456, 0, 0.2455], ["Ti", "2a", 0.7456, 0, 0.747], ["Ti", "4b", 0.497, 0.2489, 0.7476], ["O", "2a", 0.2579, 0, 0.4901], ["O", "2a", 0.2378, 0, 1.001], ["O", "2a", 0.7238, 0, 0.9967], ["O", "2a", 0.7628, 0, 0.4934], ["O", "4b", 0.1196, 0.3731, 0.2622], ["O", "4b", 0.1226, 0.3741, 0.7265], ["O", "4b", 0.1231, 0.125, 0.2562], ["O", "4b", 0.1231, 0.1251, 0.7368], ["O", "4b", 0.3725, 0.3747, 0.7638], ["O", "4b", 0.3738, 0.1233, 0.7583], ["O", "4b", 0.3738, 0.3727, 0.2273], ["O", "4b", 0.3748, 0.1223, 0.2289], ["O", "4b", 0.511, 0.2437, 1.0004], ["O", "4b", 0.4829, 0.253, 0.4901]], "relaxed_in": "r²SCAN+U (U = 1.7 eV on Mn and 1.4 eV on Ti)", "before_relaxation": {"source": "a calculated one from the Materials Project", "space_group": "Cm", "cell": {"a": 11.097, "b": 11.099, "c": 7.794, "beta": 90.01}, "sites": [["Sr", "2a", 0, 0, 0], ["Sr", "2a", 0, 0, 0.4906], ["Sr", "2a", 0.4966, 0, 0.4902], ["Sr", "4b", 0.2485, 0.2482, 0], ["Sr", "4b", 0.2483, 0.2483, 0.4905], ["Ca", "2a", 0.4962, 0, 0.001], ["Mn", "2a", 0.249, 0, 0.2449], ["Mn", "4b", 0.4983, 0.2493, 0.2447], ["Ti", "2a", 0.2491, 0, 0.7464], ["Ti", "2a", 0.7473, 0, 0.2445], ["Ti", "2a", 0.7476, 0, 0.746], ["Ti", "4b", 0.4984, 0.2492, 0.7462], ["O", "2a", 0.2487, 0, 0.4927], ["O", "2a", 0.2507, 0, 0.9979], ["O", "2a", 0.7466, 0, 0.9958], ["O", "2a", 0.7478, 0, 0.4946], ["O", "4b", 0.1209, 0.3748, 0.2429], ["O", "4b", 0.1224, 0.3759, 0.7471], ["O", "4b", 0.1231, 0.1257, 0.2451], ["O", "4b", 0.1237, 0.1252, 0.7458], ["O", "4b", 0.3731, 0.3746, 0.7458], ["O", "4b", 0.3743, 0.124, 0.7471], ["O", "4b", 0.3744, 0.3734, 0.2447], ["O", "4b", 0.3753, 0.1239, 0.2419], ["O", "4b", 0.4983, 0.2478, 0.9979], ["O", "4b", 0.4984, 0.2495, 0.4925]]}}, "notes_on_the_results": {"notes": ["DFT reaches this structure both by itself and after a learned potential has taken the relaxation's first steps. No distortion of lower symmetry was looked for, except any that an order of spins or orbitals brings, so the crystal may be unstable against one.", "Through their 12 O, Sr1 and Sr5 each share faces with 6 Sr, 3 Mn and 5 Ti, and corners with 8 Sr and 4 Ca. Through its 12 O, Sr2 shares faces with 6 Sr, 3 Mn and 5 Ti, and corners with 12 Sr. Through their 12 O, Sr3 and Sr4 each share faces with 4 Sr, 2 Ca, 3 Mn and 5 Ti, and corners with 12 Sr. Through its 12 O, Ca shares faces with 6 Sr, 3 Mn and 5 Ti, and corners with 12 Sr. Through its 6 O, Mn1 shares faces with 7 Sr and 1 Ca, and corners with 4 Mn (Mn–O–Mn 172 to 175°) and 2 Ti. Through its 6 O, Mn2 shares faces with 7 Sr and 1 Ca, and corners with 2 Mn (Mn–O–Mn 172 to 175°) and 4 Ti. Through their 6 O, Ti1 and Ti4 each share faces with 7 Sr and 1 Ca, and corners with 2 Mn and 4 Ti (Ti–O–Ti 170 to 175°). Through its 6 O, Ti2 shares faces with 7 Sr and 1 Ca, and corners with 4 Mn and 2 Ti (Ti–O–Ti 166 to 169°). Through its 6 O, Ti3 shares faces with 7 Sr and 1 Ca, and corners with 6 Ti (Ti–O–Ti 166 to 172°).", "Occupations of the d shells' natural orbitals, out of 1 for each spin, with U = 1.7 eV on Mn and 1.4 eV on Ti: Mn1, majority 0.99 × 3, 0.47, 0.46 and minority 0.32, 0.30, 0.16 × 2, 0.15; Mn2, majority 0.99 × 3, 0.47, 0.46 and minority 0.32, 0.30, 0.15 × 3; Ti1, 0.30, 0.28, 0.19 × 3 in both spins; Ti2, 0.29, 0.27, 0.19 × 3 in both spins. Other sites are left out.", "Whether the band gap is direct is left open, since the calculated cell, of 80 atoms, is nearly 8 copies of a smaller one, whose bands it folds together."]}, "run_times": {"relaxation_and_ground_state": ["The learned potential PET-OMat, first guess at the structure, which DFT may not use (40 atoms): 12 s on 4 vCPUs (AMD EPYC).", "r²SCAN+U single point, 41 runs: from 18 s (40 atoms, 16 k-points, spin-polarised) to 2.5 min (80 atoms, 48 k-points, spin-polarised) on 16 vCPUs (AMD EPYC), summing to 40 min.", "r²SCAN+U search for the lowest filling of the orbitals, 2 runs (40 atoms, 8 k-points, spin-polarised, light settings): 1.7 to 1.8 min each on 4 vCPUs (AMD EPYC).", "r²SCAN+U relaxation, 4 runs (spin-polarised): from 49 s (40 atoms, 24 k-points, 6 steps) to 2.3 min (80 atoms, 16 k-points, 6 steps) on 16 vCPUs (AMD EPYC), summing to 6.4 min.", "r²SCAN+U single point with band energies, 2 runs (80 atoms, 48 k-points, spin-polarised): 3.0 min (bands at 10 k-points) and 5.2 min (bands at 51 k-points) on 16 vCPUs (AMD EPYC).", "Together these used 15 vCPU-hours."]}}